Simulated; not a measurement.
{"formula": "BaAu5In2", "space_group": "Pnma", "property": "electric field gradients and quadrupole couplings", "method": {"name": "r²SCAN", "program": "dft", "known_error": "These runs use's own PAW data, which differ from the ground state's."}, "notes": ["The gradients are for atoms at rest. Vzz is the tensor's principal value of largest size. A coupling is the size of eQVzz/h, for the isotope's tabulated quadrupole moment Q (Stone, IAEA, INDC(NDS)-0833, 2021). A site's number counts its element's sites in the structure's order.", "Spin–orbit coupling is left out, which can move the gradients at and beside Au and In. In our tests it moved some heavy elements' by next to nothing, and Bi's in Bi₂Se₃ by over half.", "At Ba, In1 and In2, a coarser mesh of k-points may change the gradient by up to a quarter, or by 0.04 × 10²¹ V/m² where it is small."], "caution": "Some of these results are doubtful; see the notes after them.", "structure": {"cell": {"a": 9.284, "b": 7.373, "c": 10.715}, "sites": [["Ba", "4c", 0.2448, 0.25, 0.1195], ["Au", "4c", 0.1918, 0.25, 0.7365], ["Au", "8d", 0.0662, 0.5493, 0.3464], ["Au", "8d", 0.1161, 0.5582, 0.8843], ["In", "4c", 0.1273, 0.25, 0.4809], ["In", "4c", 0.4431, 0.25, 0.6063]], "relaxed_in": "r²SCAN", "starting_structure": "a guess, made by putting other elements into another crystal's structure, and relaxing or resizing it with learned potentials"}, "values": {"sites": {"Ba": {"Vzz_1e21_V_per_m2": 3.34, "asymmetry": 0.8, "isotope": "137Ba", "quadrupole_coupling_size_MHz": 19.1, "highest_NQR_line_MHz": 10.5}, "Au1": {"Vzz_1e21_V_per_m2": -3.61, "asymmetry": 0.46, "Vzz_axis": "at 25° to its shortest bond (to In)", "isotope": "197Au", "quadrupole_coupling_size_MHz": 47.7, "highest_NQR_line_MHz": 24.7}, "Au2": {"Vzz_1e21_V_per_m2": 14.7, "asymmetry": 0.6, "Vzz_axis": "at 87° to its shortest bond (to In)", "isotope": "197Au", "quadrupole_coupling_size_MHz": 195, "highest_NQR_line_MHz": 103}, "Au3": {"Vzz_1e21_V_per_m2": 20.8, "asymmetry": 0.96, "Vzz_axis": "at 76° to its shortest bond (to In)", "isotope": "197Au", "quadrupole_coupling_size_MHz": 275, "highest_NQR_line_MHz": 157}, "In1": {"Vzz_1e21_V_per_m2": 9.01, "asymmetry": 0.04, "isotope": "115In", "quadrupole_coupling_size_MHz": 168, "highest_NQR_line_MHz": 28.0}, "In2": {"Vzz_1e21_V_per_m2": -3.62, "asymmetry": 0.92, "isotope": "115In", "quadrupole_coupling_size_MHz": 67.5, "highest_NQR_line_MHz": 10.4}}}, "ground_state": {"method": "r²SCAN", "program": "dft", "energy_above_hull_meV_per_atom": 0, "magnetic_order": "none"}, "notes_on_the_results": {"notes": ["At Au1, a coarser mesh of k-points changes the gradient by 10%.", "By Löwdin's projections in the DFT code, Au1's d orbitals hold 9.70 electrons, and dxy + dx²−y² − (dxz + dyz)/2 − dz² is +0.03, with z along the axis of Vzz; Au2's d orbitals hold 9.73 electrons, and dxy + dx²−y² − (dxz + dyz)/2 − dz² is −0.03, with z along the axis of Vzz; Au3's d orbitals hold 9.71 electrons, and dxy + dx²−y² − (dxz + dyz)/2 − dz² is −0.03, with z along the axis of Vzz. These counts move charge from anions to cations, so they compare only between sites with like neighbours, and to about 0.03 electron. A positive imbalance makes Vzz more positive, but uneven p orbitals, which aren't counted, often outweigh it.", "The gradient at Au1, Au2 and Au3 is less sure than the known error says. Those of linear gold(I) were 11 to 38% too small, and those of square-planar gold(III) up to 1.9 mm/s off, most of all where the measured one is near zero.", "Where the asymmetry is near 1, Vzz's sign and axis say little.", "The remaining notes are on the crystal's structure and ground state.", "Learned potentials relaxed some other structures of this formula and put them higher, and DFT didn't calculate them, so one may still be lower."]}, "run_times": {"this_property": ["r²SCAN single point with electric field gradients (32 atoms, 144 k-points): 98 s on 16 vCPUs (Intel Xeon).", "r²SCAN single point with electric field gradients on a coarser k-mesh as a check (32 atoms, 72 k-points): 2.4 min on 4 vCPUs (Intel Xeon).", "r²SCAN single point (32 atoms, 120 k-points): 1.9 min on 16 vCPUs (Intel Xeon).", "Together these used 66 vCPU-minutes."]}}